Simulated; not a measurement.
{"formula": "Ca2Mg3Zn4", "space_group": "C2/m", "property": "optical response and colour of a metal", "method": {"name": "r²SCAN", "program": "dft", "known_error": "In our tests on 21 metals, its reflectance near 633 nm missed the measured one by 4 percentage points in the median, but by 19 to 28 in copper, TiN and AuAl₂, and in an earlier test by 38 in VN."}, "notes": ["The spectrum is that of independent particles, without local fields or spin–orbit coupling. The free electrons' damping isn't calculated, but taken as 0.1 eV. The transitions between bands are smeared by 0.1 eV, and their lifetimes, which would smooth peaks and dips, are left out.", "A reflectance is a flat surface's at normal incidence, and the colour is that of its mirror reflection in daylight. They and ε are means over polarisations. The film is free-standing and has that mean ε, and the sunlight is AM1.5G. The sphere is far smaller than the wavelength, and a value for a range is a mean over photon energy.", "The lowest plasmon is taken as the first energy at which ε₁ rises through zero with an ε₂ under 2, or under 5 if that zero is sharp. The strongest peak of energy loss can lie far higher. Over 8 eV ε₁ often grazes zero, so the plasmon can be many eV wide, and another zero could have counted. Its energy hasn't been tested against measurement."], "values": {"unscreened_plasma_energy_of_free_electrons_eV": 5.14, "least_unscreened_plasma_energy_over_polarisations_eV": 4.6, "polarisation_of_plasmon_and_onset": "in the direction in which the crystal conducts best", "lowest_plasmon_eV": 11.08, "interband_onset_eV": null, "reflectance_percent": {"450 nm": 68, "550 nm": 75, "633 nm": 78, "650 nm": 78}, "permittivity_at_633_nm": {"ε1": -17, "ε2": 12}, "interband_ε2": {"0.5 eV": 123, "0.75 eV": 73, "1 eV": 42, "1.25 eV": 26, "1.5 eV": 20, "2 eV": 11, "3 eV": 6.4, "5 eV": 2.7}, "plasmonic_quality_−ε1/ε2_at_633_nm": 1.4, "colour_CIELAB": {"L*": 89, "a*": 0, "b*": 5, "C*": 5}, "sunlight_absorbed_by_an_opaque_piece_percent": 22, "daylight_through_a_10_nm_film_percent": 31, "width_of_hyperbolic_range_eV": 0.0, "absorption_of_a_small_sphere_in_water_um2_per_um3": {"400 to 700 nm": 18, "700 to 1350 nm": 2.7}, "mean_interband_ε2_from_800_to_2500_nm": 51}, "structure": {"cell": {"a": 15.922, "b": 4.409, "c": 5.764, "beta": 102.27}, "sites": [["Ca", "4i", 0.3343, 0, 0.9331], ["Mg", "2a", 0, 0, 0], ["Mg", "4i", 0.1059, 0, 0.5569], ["Zn", "4i", 0.2657, 0, 0.3979], ["Zn", "4i", 0.492, 0, 0.7053]], "relaxed_in": "r²SCAN", "starting_structure": "a calculated one from the Alexandria database"}, "ground_state": {"method": "r²SCAN", "program": "dft", "energy_above_hull_meV_per_atom": 79, "magnetic_order": "none"}, "notes_on_the_results": {"notes": ["The free electrons' plasma energy is 5.14 eV (5.7 along b, 5.0 at 32° from c and 4.6 at 44° from a). The plasmon is given for light polarised in the direction in which the crystal conducts best. With the transitions between bands, the lowest plasmon lies at 11.08 eV, where that polarisation's ε₁ rises through zero and ε₂, with the free electrons' part, is 0.27.", "For light polarised in the direction in which the crystal conducts best, the ε₂ of the transitions between bands is already over 1 at 0.3 eV, the lowest energy that is looked at, so no onset is given. A clear window, in which it stays under 1 just above the plasmon, is looked for only where the plasmon lies under 5 eV.", "At 633 nm, depending on the polarisation, the reflectance runs from 74 to 80%, a contrast of 6 points.", "The absorption of a small sphere of it in water has no strong, clear peak between 0.5 and 5 eV, but rises to 189 μm² per μm³ by 5 eV. The sphere's plasmon needs ε₁ near −3.5 and a small ε₂."]}, "run_times": {"this_property": ["r²SCAN single point with independent-particle optics (9 atoms, 320 k-points, 80-point k-mesh for the optics, 118 bands, k·p interpolation between the k-points): 1.9 min on 4 vCPUs (Intel Xeon)."]}}